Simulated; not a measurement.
{"formula": "K3Ti2NbO8", "space_group": "P-3m1", "property": "relaxed structure and formation energy", "method": {"name": "r²SCAN", "program": "dft", "known_error": "On oxides and halides in our tests, it missed measured formation enthalpies by 0.07 eV per atom and volumes by 1% on average. Its competing phases and elements may have used any of our builds. Put on one zero, their energies agreed within 0.13 meV per atom in nine of ten, but about one magnetic run in fifty ended in another state."}, "notes": ["A learned potential took the relaxation's first steps, and DFT finished it. No distortion of lower symmetry was looked for, except any that an order of spins or orbitals brings, so the crystal may be unstable against one.", "The hull is built from a list of measured and predicted phases of these elements, in the same method. Most of those were relaxed by a learned potential and then loosely by DFT, which in a few left the potential's cell as it was.", "In our tests the cohesive energies of 22 transition metals missed by 0.4 eV per atom on average, and a compound carries its elements' errors in proportion.", "A label such as K1 counts that element's sites, in the structure's order.", "The formation energy is relative to bcc K, ω-Ti (lower in r²SCAN than its usual form), bcc Nb and O₂ molecules.", "Our list of phases has no other structure of this formula, so none was compared.", "In a wide-gap oxide of Ti, V, Nb, Ta, Mo or W, the gap in r²SCAN is typically 0 to 15% below the measured edge of absorption, by our tests."], "values": {"formation_energy_eV_per_atom": -2.808, "energy_above_hull_meV_per_atom": 57, "cohesive_energy_eV_per_atom": 5.74, "band_gap_eV": 3.06, "gap_is_direct": false, "least_direct_gap_eV": 3.23, "density_g_per_cm3": 3.33, "volume_Å3_per_atom": 15.46, "magnetic_order": "none", "dimensions_of_bonding": 3, "is_polar": false, "nearest_neighbours_Å": {"Ti–O": 1.69, "Nb–O": 1.99, "K–O": 2.52}, "neighbours": {"K1": "12 O (6 at 3.02 and 6 at 3.35 Å)", "K2": "10 O (1 at 2.52, 6 at 2.91 and 3 at 3.07 Å)", "Ti": "4 O (1 at 1.69 and 3 at 1.87 Å) [TiO₄ tetrahedron, uneven bonds]", "Nb": "6 O at 1.99 Å [NbO₆ octahedron]", "O1": "1 Ti at 1.69 Å and 4 K (1 at 2.52 and 3 at 3.35 Å)", "O2": "1 Ti at 1.87 Å, 1 Nb at 1.99 Å (Ti–O–Nb 166°) and 4 K (2 at 2.91, 1 at 3.02 and 1 at 3.07 Å)"}, "shortest_distances_of_other_pairs_Å": {"K–Ti": 3.23, "K–Nb": 3.62, "Ti–Nb": 3.83}, "lowest_mixture_of_other_formulas": [{"formula": "K2Ti3O7", "space_group": "P2_1/m", "share_of_atoms": 0.429, "formation_energy_eV_per_atom": -3.044, "structure_is_by_analogy": true}, {"formula": "KNbO3", "space_group": "R3m", "share_of_atoms": 0.357, "formation_energy_eV_per_atom": -2.777, "structure_is_from": "the Materials Project"}, {"formula": "K2TiO3", "space_group": "Cmcm", "share_of_atoms": 0.214, "formation_energy_eV_per_atom": -2.655, "structure_is_from": "the Materials Project"}], "energy_above_that_mixture_meV_per_atom": 57}, "structure": {"cell": {"a": 5.798, "c": 7.435}, "sites": [["K", "1a", 0, 0, 0], ["K", "2d", "1/3", "2/3", 0.3159], ["Ti", "2d", "1/3", "2/3", 0.7502], ["Nb", "1b", 0, 0, 0.5], ["O", "2d", "1/3", "2/3", 0.9776], ["O", "6i", 0.1609, 0.8391, 0.6562]], "relaxed_in": "r²SCAN", "before_relaxation": {"source": "a calculated one from the Alexandria database", "space_group": "P-3m1", "cell": {"a": 5.887, "c": 7.598}, "sites": [["K", "1a", 0, 0, 0], ["K", "2d", "1/3", "2/3", 0.3045], ["Ti", "2d", "1/3", "2/3", 0.7436], ["Nb", "1b", 0, 0, 0.5], ["O", "2d", "1/3", "2/3", 0.9688], ["O", "6i", 0.1611, 0.8389, 0.6548]]}}, "notes_on_the_results": {"notes": ["Through its 4 O, Ti shares corners with 3 Nb. Through its 6 O, Nb shares corners with 6 Ti. That count leaves out K.", "No moments survive from a start with parallel spins.", "The band gap is indirect, from M to Γ. The least direct gap lies at a point near k = (0.06, 0, 0.11). Here k is in the reciprocal axes of the conventional cell."]}, "run_times": {"relaxation_and_ground_state": ["The learned potential PET-MAD, first guess at the structure, which DFT may not use (14 atoms): 18 s on 4 vCPUs (Intel Xeon).", "r²SCAN single point, 2 runs (14 atoms): 12 s (48 k-points, spin-polarised) and 17 s (240 k-points) on 4 vCPUs (Intel Xeon).", "r²SCAN relaxation (14 atoms, 48 k-points, 5 steps): 19 s on 4 vCPUs (Intel Xeon).", "r²SCAN single point with band energies, 2 runs (14 atoms, 48 k-points): 18 s (bands at 25 k-points) and 20 s (bands at 38 k-points) on 4 vCPUs (Intel Xeon).", "Together these used 6.9 vCPU-minutes."]}}